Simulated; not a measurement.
{"formula": "Zn2GeSe4", "space_group": "I-4", "property": "Pockels effect", "method": {"name": "r²SCAN perturbation theory for χ⁽²⁾, the Raman tensors, the Born charges and the vibrations at Γ, in a clamped cell at 0 K and at low optical frequency", "program": "The DFT code, with our own scripts for combining those by Veithen, Gonze and Ghosez's formula", "known_error": "In our tests on three crystals whose gaps in r²SCAN are under 1.5 eV, CdSe's r was 0.9 times the measured one, GaAs's 1.4 times, and CuCl's had the wrong sign."}, "notes": ["r is in Voigt's notation, with x, y and z along a, b and c. Symmetry gives the entries that aren't listed, and all change sign in the inverted crystal.", "Each largest value is over all polarisations of the light and directions of the field. The field's sense, which isn't given, is the one that makes r positive, and its parts' signs follow that.", "A field E changes the refractive index n by −n³rE/2.", "The remaining notes are on the crystal's structure and ground state.", "The gap in r²SCAN is typically 20 to 30% too narrow, by our tests."], "caution": "The crystal's structure or ground state is in some doubt; see the notes after the results.", "values": {"largest_r_pm_per_V": 4.7, "largest_n3r_pm_per_V": 90.2, "largest_n3r_over_the_permittivity_along_the_field_pm_per_V": 8.85, "of_the_largest_r": {"light_polarised": "at θ = 56° from z and φ = −40° from x", "field": "at θ = 52° from z and φ = −33° from x", "electrons_part_pm_per_V": 4.66, "ions_part_pm_per_V": 0.04, "clamped_permittivity_along_the_field": 10.2, "vibrations_that_give_most": [{"frequency_cm-1": 259, "part_pm_per_V": -0.36, "kinetic_energy": "60% on Ge and 38% on Se"}, {"frequency_cm-1": 77, "part_pm_per_V": 0.24, "kinetic_energy": "52% on Se and 44% on Zn"}, {"frequency_cm-1": 211, "part_pm_per_V": 0.22, "kinetic_energy": "51% on Se and 49% on Zn"}]}, "r_pm_per_V": {"r63": -4.13, "r41": -3.84, "r51": 1.14, "r13": 0.69}, "electrons_parts_pm_per_V": {"r63": -4.02, "r41": -3.97, "r51": 0.71, "r13": 0.72}, "ions_parts_pm_per_V": {"r63": -0.11, "r41": 0.13, "r51": 0.43, "r13": -0.03}, "refractive_indices_for_light_polarised": {"across c": 2.673, "along c": 2.688}}, "structure": {"cell": {"a": 5.485, "c": 11.12}, "sites": [["Zn", "2a", 0, 0, 0], ["Zn", "2c", 0, 0.5, 0.25], ["Ge", "2b", 0, 0, 0.5], ["Se", "8g", 0.2257, 0.2586, 0.631]], "relaxed_in": "r²SCAN", "starting_structure": "a calculated one from the Alexandria database"}, "ground_state": {"method": "r²SCAN", "program": "dft", "energy_above_hull_meV_per_atom": 16, "magnetic_order": "none"}, "notes_on_the_results": {"notes": ["The electrons' response keeps r²SCAN's own gap, which is about 1.5 eV on its k-mesh, though a mesh can miss the band edges. The cell is clamped, as above its acoustic resonances, so the part that a piezoelectric strain adds is left out.", "The product n³r is largest for about the same light and field as r.", "The ratio of n³r to the clamped permittivity along the field is largest for about the same light and field as r.", "The remaining notes are on the crystal's structure and ground state.", "Another structure of this formula, one from the Materials Project in space group I-42m, lies 6 meV per atom below the crystal."]}, "run_times": {"this_property": ["r²SCAN DFPT Raman tensors and χ⁽²⁾ with their ground state (7 atoms, 5×5×5 k-mesh, 8×8×8 k-mesh for the density and further k-points of its own for the field's response): 2.9 min on 16 vCPUs (AMD EPYC).", "r²SCAN DFPT Γ-point phonons, permittivity and Born charges with their ground state (7 atoms, 128 k-points, further k-points of its own for the field's response): 44 s on 16 vCPUs (AMD EPYC).", "Together these used 59 vCPU-minutes."]}}